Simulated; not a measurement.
{"formula": "CdZnSe2", "space_group": "P3m1", "property": "point defect", "of": {"defect": "Li on Cd's site"}, "method": {"name": "HSE06 supercell at one k-point, with the atoms held where r²SCAN+rVV10 left them after a search in PBEsol, and corrected for its size", "program": "VASP 6.6.1, with our DFT code for the band gap and the permittivities, and pydefect 0.10.1 for the correction"}, "notes": ["Charges from +1 to −1 were calculated, in a supercell of 48 atoms whose images lie 10.7 Å apart. There, at one mean-value k-point, away from Γ, VASP relaxed nine defect structures with PBEsol, and then, with r²SCAN+rVV10, the best at each charge that the defect held. A relaxation stops, often at its first step in the second functional, once it is predicted to gain under 4 meV more in the first or 8 meV in the second, and that gain is counted. One that runs out of steps may have up to 50 meV left. The size correction (after Kumagai and Oba) uses a static permittivity of 9.5 to 9.7 by axis.", "Only the nearest neighbours are listed, so longer bonds may be left out.", "A shallow level's depth isn't the hybrid's own, since the model takes its mass and permittivity from the study in r²SCAN.", "The remaining notes are on the crystal's structure and ground state.", "The gap in r²SCAN+rVV10 is typically 20 to 30% too narrow, by our tests."], "caution": "Some of these results are doubtful; see the notes after them.", "structure": {"cell": {"a": 4.13, "c": 6.857}, "sites": [["Cd", "1a", 0, 0, 0], ["Zn", "1b", "1/3", "2/3", 0.492], ["Se", "1a", 0, 0, 0.3836], ["Se", "1b", "1/3", "2/3", 0.8476]], "relaxed_in": "r²SCAN+rVV10", "starting_structure": "a calculated one from the Open Quantum Materials Database"}, "values": {"host_band_gap_eV": 1.76, "stable_charges": [0, -1], "transition_levels": [{"charges": "0/-1", "above_valence_band_eV": 0.11, "below_conduction_band_eV": 1.65, "kind": "shallow acceptor"}]}, "ground_state": {"method": "r²SCAN+rVV10", "program": "our DFT code", "energy_above_hull_meV_per_atom": 29, "magnetic_order": "none"}, "notes_on_the_results": {"notes": ["VASP then ran HSE06 on three of the defect's structures and on the perfect cell, with the atoms held. Those are the states that were stable in r²SCAN or might become so, and the hybrid hasn't tested any other charge. The valence-band top is the perfect cell's highest level, moved by r²SCAN's step from its k-point to the true top, and the gap of 1.8 eV is HSE06's by our DFT code.", "As the Fermi level rises through the gap, the defect's charge goes from 0 to −1. (0/−1) is shallow: no deeper state of its hole was found, and a hydrogen-like model with a calculated band mass of 0.74 free-electron masses binds it by roughly 0.11 eV. No positive state was found to be stable in the gap (though +1 misses by only 0.02 eV).", "Counting from the valence-band top, the study from r²SCAN+rVV10's energies, in the same gap, has (0/−1) shallow, about 0.11 eV from the valence-band top by a hydrogen-like model.", "At a charge of −1, it has 4 Se at 2.46 to 2.53 Å, where Cd had 4 Se at 2.60 to 2.63 Å.", "In HSE06 some of the charge is in a band at a charge of 0, so that state is left out.", "These further numbers aren't settled. A state at a charge of 0 isn't counted, since some of the charge is in a band. If it is counted, then by HSE06's own states, at +1, 0 and −1, (0/−1) lies 0.13 eV above the valence-band top. The energy of so spread a hole depends on the cell. At its one k-point, the perfect crystal's highest filled level lies 0.18 eV below the valence-band top, and the hole gains up to 0.11 eV by exchange with itself.", "The remaining notes are on the crystal's structure and ground state.", "Another structure of this formula, one built by analogy in space group I-42d, lies 25 meV per atom below the crystal."], "on_the_method": {"known_error": "Only two deep acceptors' levels were checked, which were 0.06 and 0.13 eV deeper than measured."}}, "run_times": {"this_property": ["Our DFT code, r²SCAN single point, 2 runs (4 atoms): 5 s (144 k-points) and 8 s (450 k-points) on 4 vCPUs (AMD EPYC).", "Our DFT code, r²SCAN single point with band energies, 2 runs (4 atoms, 144 k-points): 7 s (bands at 4 k-points) and 10 s (bands at 82 k-points) on 4 vCPUs (AMD EPYC).", "Our DFT code, HSE06 single point (4 atoms, 196 k-points): 22 s on 16 vCPUs (Intel Xeon).", "Our DFT code, r²SCAN single point with band energies (4 atoms, 240 k-points, bands at 4 k-points): 9 s on 4 vCPUs (Intel Xeon).", "Our DFT code, r²SCAN DFPT Γ-point phonons, permittivity and Born charges with their ground state (4 atoms, 288 k-points, 648-point k-mesh for the density and further k-points of its own for the field's response): 41 s on 16 vCPUs (Intel Xeon).", "pydefect, finite-size charge corrections, 10 runs: 2 to 3 s each on 4 vCPUs, summing to 21 s.", "Its runs, timed or not, include those on the perfect crystal, and the semilocal search for the defect's structures."]}}